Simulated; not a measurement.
{"formula": "Ni3ZnGa3", "space_group": "Ia-3d", "property": "relaxed structure and formation energy", "method": {"name": "r²SCAN", "program": "dft", "known_error": "On alloys and other crystals with few anions or none in our tests, it missed measured formation enthalpies by 0.05 eV per atom and volumes by 1.5% on average. Its competing phases and elements may have used any of our builds. Put on one zero, their energies agreed within 0.13 meV per atom in nine of ten, but about one magnetic run in fifty ended in another state."}, "notes": ["A learned potential took the relaxation's first steps, and DFT finished it. No distortion of lower symmetry was looked for, except any that an order of spins or orbitals brings, so the crystal may be unstable against one.", "The hull is built from a list of measured and predicted phases of these elements, in the same method. Most of those were relaxed by a learned potential and then loosely by DFT, which in a few left the potential's cell as it was.", "In our tests the cohesive energies of 22 transition metals missed by 0.4 eV per atom on average, and a compound carries its elements' errors in proportion.", "The states at the Fermi level are averaged over about 0.1 eV.", "The formation energy is relative to ferromagnetic fcc Ni, hcp Zn and α-Ga.", "Our list of phases has no other structure of this formula, so none was compared."], "structure": {"cell": {"a": 11.322}, "sites": [["Ni", "48g", 0.125, 0.3669, 0.8831], ["Zn", "16a", 0, 0, 0], ["Ga", "48f", 0.0112, 0, 0.25]], "relaxed_in": "r²SCAN", "before_relaxation": {"source": "a calculated one from the Materials Project", "space_group": "Ia-3d", "cell": {"a": 11.462}, "sites": [["Ni", "48g", 0.125, 0.367, 0.883], ["Zn", "16a", 0, 0, 0], ["Ga", "48f", 0.0113, 0, 0.25]]}}, "values": {"formation_energy_eV_per_atom": -0.393, "energy_above_hull_meV_per_atom": 0, "cohesive_energy_eV_per_atom": 3.81, "band_gap_eV": 0.0, "states_at_fermi_level_per_eV_per_atom": 0.33, "unenhanced_sommerfeld_coefficient_mJ_per_K2_per_mol_of_atoms": 0.78, "density_g_per_cm3": 8.25, "volume_Å3_per_atom": 12.96, "magnetic_order": "none", "dimensions_of_bonding": 3, "is_polar": false, "nearest_neighbours_Å": {"Ni–Ga": 2.42, "Ni–Zn": 2.45}, "neighbours": {"Ni": "6 Ga (2 at 2.42, 2 at 2.49 and 2 at 2.53 Å), 2 Zn at 2.45 Å and 4 Ni at 2.75 Å [distorted anticuboctahedron]", "Zn": "6 Ni at 2.45 Å and 6 Ga at 2.83 Å", "Ga": "6 Ni (2 at 2.42, 2 at 2.49 and 2 at 2.53 Å), 3 Ga (1 at 2.58 and 2 at 2.84 Å) and 2 Zn at 2.83 Å"}, "lowest_mixture_of_other_formulas": [{"formula": "Ni2Ga3", "space_group": "P-3m1", "share_of_atoms": 0.671, "formation_energy_eV_per_atom": -0.426, "structure_is_from": "the Materials Project"}, {"formula": "Ni6Zn5Ga", "space_group": "P2/m", "share_of_atoms": 0.313, "formation_energy_eV_per_atom": -0.286, "structure_is_from": "Alexandria"}, {"formula": "Ni16Zn53", "space_group": "Cmce", "share_of_atoms": 0.016, "formation_energy_eV_per_atom": -0.201, "structure_is_from": "the Materials Project"}], "energy_above_that_mixture_meV_per_atom": -14}, "measured": ["Measured: density 8.01 g/cm³ (Ga4Ni3 type, X-ray diffraction).", "Measured: volume 13.33 Å³/atom (diffraction)."], "notes_on_the_results": {"notes": ["The relaxed crystal is itself among the listed phases, one from the Materials Project, and the Materials Project or the COD lists a sample in its space group.", "No lower state came from starting with parallel spins."]}, "run_times": {"relaxation_and_ground_state": ["The learned potential PET-OMat, first guess at the structure, which DFT may not use (56 atoms): 10 s on 4 vCPUs (Intel Xeon).", "r²SCAN single point, 5 runs (56 atoms): from 13 s (4×4×4 k-mesh, light settings) to 23 s (5×5×5 k-mesh) on 16 vCPUs (AMD EPYC), summing to 1.7 min.", "r²SCAN relaxation (56 atoms, 4×4×4 k-mesh, 5 steps): 26 s on 16 vCPUs (AMD EPYC).", "r²SCAN single point with band energies, 2 runs (56 atoms, 4×4×4 k-mesh, bands at 32 k-points): 30 to 45 s each on 16 vCPUs (AMD EPYC).", "Together these used 54 vCPU-minutes."]}}